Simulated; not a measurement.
{"formula": "Ni2Pd3Cu", "space_group": "P4/mmm", "property": "relaxed structure and formation energy", "method": {"name": "r²SCAN", "program": "dft", "known_error": "On magnetic metals in our tests, it missed measured formation enthalpies by 0.08 eV per atom and volumes by 2% on average. Its competing phases and elements may have used any of our builds. Put on one zero, their energies agreed within 0.13 meV per atom in nine of ten, but about one magnetic run in fifty ended in another state."}, "notes": ["A learned potential took the relaxation's first steps, and DFT finished it. No distortion of lower symmetry was looked for, except any that an order of spins or orbitals brings, so the crystal may be unstable against one.", "The hull is built from a list of measured and predicted phases of these elements, in the same method. Most of those were relaxed by a learned potential and then loosely by DFT, which in a few left the potential's cell as it was.", "In our tests the cohesive energies of 22 transition metals missed by 0.4 eV per atom on average, and a compound carries its elements' errors in proportion.", "The states at the Fermi level are averaged over about 0.1 eV.", "A label such as Pd1 counts that element's sites, in the structure's order.", "The formation energy is relative to ferromagnetic fcc Ni, fcc Pd (ferromagnetic in r²SCAN, unlike the real metal; the moments lower that metal by about 10 meV per Pd atom) and fcc Cu.", "Our list of phases has no other structure of this formula, so none was compared.", "r²SCAN can give a metal moments that are too large, or that the real one lacks, and can choose the wrong order."], "caution": "Some of these results are doubtful; see the notes after them.", "structure": {"cell": {"a": 2.723, "c": 10.551}, "sites": [["Ni", "2g", 0, 0, 0.1666], ["Pd", "1c", 0.5, 0.5, 0], ["Pd", "2h", 0.5, 0.5, 0.3304], ["Cu", "1b", 0, 0, 0.5]], "relaxed_in": "r²SCAN", "before_relaxation": {"source": "a calculated one from the Alexandria database", "space_group": "P4/mmm", "cell": {"a": 2.728, "c": 10.856}, "sites": [["Ni", "2g", 0, 0, 0.1647], ["Pd", "1c", 0.5, 0.5, 0], ["Pd", "2h", 0.5, 0.5, 0.3299], ["Cu", "1b", 0, 0, 0.5]]}}, "values": {"formation_energy_eV_per_atom": -0.008, "energy_above_hull_meV_per_atom": 43, "cohesive_energy_eV_per_atom": 4.26, "band_gap_eV": 0.0, "states_at_fermi_level_per_eV_per_atom": 1.15, "unenhanced_sommerfeld_coefficient_mJ_per_K2_per_mol_of_atoms": 2.7, "density_g_per_cm3": 10.61, "volume_Å3_per_atom": 13.04, "magnetic_order": "ferromagnetic", "kind_of_order_is_decided_in_this_method": false, "net_moment_μB_per_formula_unit": 2.6, "dimensions_of_bonding": 3, "is_polar": false, "nearest_neighbours_Å": {"Ni–Pd": 2.59, "Pd–Cu": 2.63}, "neighbours": {"Ni": "8 Pd (4 at 2.59 and 4 at 2.61 Å) and 4 Ni at 2.72 Å [cuboctahedron]", "Pd1": "8 Ni at 2.61 Å and 4 Pd at 2.72 Å [cuboctahedron]", "Pd2": "4 Ni at 2.59 Å, 4 Cu at 2.63 Å and 4 Pd at 2.72 Å [cuboctahedron]", "Cu": "8 Pd at 2.63 Å and 4 Cu at 2.72 Å [cuboctahedron]"}, "shortest_distances_of_other_pairs_Å": {"Ni–Cu": 3.52}, "lowest_mixture_of_other_formulas": [{"formula": "NiPd3", "space_group": "P4/mmm", "share_of_atoms": 0.444, "formation_energy_eV_per_atom": -0.023, "structure_is_by_analogy": true}, {"formula": "PdCu", "space_group": "Pm-3m", "share_of_atoms": 0.333, "formation_energy_eV_per_atom": -0.124, "structure_is_from": "the Materials Project"}, {"formula": "Ni", "share_of_atoms": 0.222}], "energy_above_that_mixture_meV_per_atom": 43}, "notes_on_the_results": {"notes": ["The magnetic order is undecided, since the lowest states are too close to rank with confidence."]}, "run_times": {"relaxation_and_ground_state": ["The learned potential PET-OMat, first guess at the structure, which DFT may not use (6 atoms): 8 s on 4 vCPUs (AMD EPYC).", "r²SCAN single point, 13 runs: from 7 s (6 atoms, 588 k-points, light settings) to 36 s (12 atoms, 288 k-points, spin-polarised, light settings) on 4 vCPUs (AMD EPYC), summing to 4.5 min.", "r²SCAN single point, 8 runs (spin-polarised): from 15 s (12 atoms, 288 k-points, light settings) to 44 s (24 atoms, 144 k-points, light settings) on 16 vCPUs, summing to 3.1 min.", "r²SCAN relaxation, 2 runs (spin-polarised): 12 s (6 atoms, 484 k-points, 6 steps) and 31 s (12 atoms, 648 k-points, 5 steps) on 16 vCPUs (AMD EPYC).", "r²SCAN single point with band energies (6 atoms, 1,296 k-points, bands at 255 k-points, spin-polarised): 16 s on 16 vCPUs (AMD EPYC).", "Together these used 85 vCPU-minutes."]}}